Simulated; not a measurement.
{"formula": "CoAs2", "space_group": "Pnnm", "property": "surface energy and work function", "of": {"face": "(0 1 0)", "termination": "As, with Co at 0.79 Å beneath it as cut"}, "method": {"name": "r²SCAN on a slab", "program": "dft", "known_error": "In our r²SCAN tests, work functions were 0.2 eV too low on average and up to 0.7 (37 faces of 16 crystals), and five elements' mean surface energies within 21% of measurement; compounds' are untested."}, "notes": ["The slab has no spin, so any moment that Co would take up at the face is left out.", "The surface stress is rough: in our test on one face of a metal, it went from 0.8 to 1.9 N/m with the mesh and the thickness.", "The cut breaks 12.7 Co–As (2.34 Å) bonds per nm², for the two new faces together.", "The slab is bare and stoichiometric. A learned potential (PET-OMat) chose its cut and starting positions, from which r²SCAN relaxed it. A reconstruction may have been missed, and no other thickness was tried.", "The remaining notes are on the crystal's structure and ground state.", "A measured crystal that otherwise matches it is reported with a distortion to a lower symmetry, which the calculated one lacks.", "A real form can lie above another if it is made at high pressure or temperature. DFT can also misrank two forms, as r²SCAN puts rutile above anatase, and hcp Co above bcc.", "r²SCAN puts the magnetic metals Cr, Fe and Co too low in energy beside many of their compounds, so one that has been made can seem unstable, most of all where that element is among its competing phases."], "values": {"surface_energy_J_per_m2": 1.43, "work_function_eV": 4.99, "tensile_surface_stress_averaged_over_directions_N_per_m": 0.7, "outer_atoms_move_out_from_slab_middle_A": {"As": 0.05}}, "structure": {"cell": {"a": 5.068, "b": 5.857, "c": 3.103}, "sites": [["Co", "2a", 0, 0, 0], ["As", "4g", 0.1874, 0.3655, 0]], "relaxed_in": "r²SCAN", "starting_structure": "a calculated one from the Materials Project", "slab": {"atoms": 18, "thickness_A": 17.6, "surface_cell": {"a": 3.1, "b": 5.07, "gamma": 90.0}}}, "ground_state": {"method": "r²SCAN", "program": "dft", "energy_above_hull_meV_per_atom": 20, "magnetic_order": "none"}, "notes_on_the_results": {"notes": ["The remaining notes are on the crystal's structure and ground state.", "The crystal lies 20 meV per atom above another structure of this formula, a measured one (COD 9009908) in space group P2_1/c."]}, "run_times": {"this_property": ["The learned potential PET-OMat, first guess at the structure, which DFT may not use (6 atoms): 7 s on 4 vCPUs (AMD EPYC).", "The learned potential PET-OMat, screening and relaxations of candidate slabs, 4 runs (at most 112 atoms): from 35 s (1 face) to 3.2 min (13 faces) on 16 vCPUs, summing to 5.2 min.", "r²SCAN relaxation in a fixed cell, 4 runs (cell with vacuum): from 90 s (18 atoms, 84 k-points, 4 steps) to 5.9 min (60 atoms, 28 k-points, 9 steps) on 16 vCPUs (Intel Xeon), summing to 11 min.", "r²SCAN single point, 8 runs: from 10 s (6 atoms, 2,310 k-points) to 92 s (60 atoms, 60 k-points, cell with vacuum) on 16 vCPUs (Intel Xeon), summing to 5.2 min.", "Together these used 5.8 vCPU-hours.", "These runs were for 4 cuts of its faces together."]}}